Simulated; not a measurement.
{"formula": "Ba2ZnBiSb", "space_group": "Cmc2_1", "property": "Seebeck coefficient against doping and temperature", "of": {"carriers": "holes"}, "method": {"name": "Boltzmann equation at a constant relaxation time, on HSE06's bands with spin–orbit coupling, as our own script fitted them to its levels and r²SCAN's", "program": "The DFT code and BoltzTraP2 26.3.1", "known_error": "In our tests on five undoped semimetals at 300 K, it had the wrong sign in two, and missed the measured coefficients by 8 to 79 μV/K, while it gave another, Fe₂VAl, a false gap of about 1 eV. In later tests with the DFT code on ScAs and WSi₂, whose bands overlap by over 1 eV, it had the right signs, and missed their small coefficients by up to 7 μV/K. In our tests on 16 doped crystals with gaps under 1 eV in r²SCAN, it missed 66 measured coefficients by 20 μV/K in the median, and nine in ten by under 70. Our checks add no k-points between the lines that a note describes, so a value can occasionally be off by several times what they show, above all where many bands cross near an edge, as in a supercell."}, "notes": ["The undoped values hang on the gap, and the coefficient above all on the assumption that electrons and holes have the same relaxation time. At 300 K they hold only for a perfect crystal, since a real one's defects can outnumber so few carriers.", "Each mass is that of one parabolic band with as many holes and the same conductivity or Seebeck coefficient. Those are of the holes alone, and count the undoped crystal's own among them.", "The values without an axis are for grains of all orientations side by side.", "While one sign of carrier conducts, the coefficient depends on how the relaxation time changes with energy, and not on its length. The second set of values has scattering in proportion to the density of states, which in doped crystals missed measurements by more, nearly always falling short, and sometimes had the wrong sign.", "Doping only moves the Fermi level in the static crystal's bands, which is crude at 10²¹ per cm³. Phonon drag and polarons are left out, and whether the crystal can be so doped or so heated isn't calculated.", "The remaining notes are on the crystal's structure and ground state.", "The ground state's two gaps alone don't show whether spin–orbit coupling has inverted the bands.", "Without spin–orbit coupling, the gap in r²SCAN+rVV10 of a compound of Pb, Bi or Po can be far wider than the real one, as it is in PbTe and Bi₂Te₃.", "With spin–orbit coupling a gap in r²SCAN+rVV10 is usually too narrow, unless the bands are inverted, so it needn't be nearer the real one than the gap without."], "caution": "Some of these results are doubtful; see the notes after them.", "values": {"net_doping_per_cm3": [1e+18, 1e+19, 1e+20, 1e+21], "seebeck_coefficient_microvolt_per_K": {"300 K": [330, 160, 69, null], "600 K": [151, 263, 127, null], "900 K": [-6, 210, 170, 48]}, "seebeck_coefficient_with_scattering_by_density_of_states_microvolt_per_K": {"300 K": [250, 83, 26, null], "600 K": [-128, 144, 52, null], "900 K": [-124, -13, 76, -9]}, "seebeck_coefficient_by_axis_microvolt_per_K": {"a": {"300 K": [328, 156, 62, null], "600 K": [258, 257, 117, null], "900 K": [36, 230, 162, 53]}, "b": {"300 K": [null, 152, 70, null], "600 K": [97, 255, 122, null], "900 K": [1, 198, 160, 29]}, "c": {"300 K": [361, 194, 89, null], "600 K": [3, 300, 157, null], "900 K": [-82, 180, 202, 54]}}, "conductivity_over_relaxation_time_1e18_per_ohm_m_s": {"300 K": [0.11, 0.94, 6.3, null], "600 K": [0.16, 0.75, 5.9, null], "900 K": [0.61, 0.83, 5.4, 30]}, "conductivity_over_relaxation_time_by_axis_1e18_per_ohm_m_s": {"a": {"300 K": [0.19, 1.6, 9.8, null], "600 K": [0.21, 1.2, 9.1, null], "900 K": [0.8, 1.2, 8.1, 42]}, "b": {"300 K": [null, 0.84, 5.4, null], "600 K": [0.15, 0.66, 5.0, null], "900 K": [0.56, 0.72, 4.4, 19]}, "c": {"300 K": [0.035, 0.34, 3.6, null], "600 K": [0.099, 0.36, 3.6, null], "900 K": [0.49, 0.53, 3.6, 27]}}, "undoped_seebeck_coefficient_microvolt_per_K": {"300 K": -150, "600 K": -76, "900 K": -42}, "undoped_seebeck_coefficient_with_scattering_by_density_of_states_microvolt_per_K": {"300 K": -385, "600 K": -203, "900 K": -130}, "undoped_seebeck_coefficient_by_axis_microvolt_per_K": {"a": {"300 K": 118, "600 K": 58, "900 K": -5}, "b": {"300 K": null, "600 K": -115, "900 K": -29}, "c": {"300 K": -388, "600 K": -201, "900 K": -112}}, "undoped_conductivity_over_relaxation_time_1e18_per_ohm_m_s": {"300 K": 0.0052, "600 K": 0.15, "900 K": 0.62}, "undoped_conductivity_over_relaxation_time_by_axis_1e18_per_ohm_m_s": {"a": {"300 K": 0.0055, "600 K": 0.17, "900 K": 0.79}, "b": {"300 K": null, "600 K": 0.16, "900 K": 0.57}, "c": {"300 K": 0.0042, "600 K": 0.13, "900 K": 0.51}}, "undoped_carriers_of_each_sign_per_cm3": {"300 K": 1.5e+16, "600 K": 6.6e+17, "900 K": 3.9e+18}, "fermi_level_below_the_valence_band_top_eV": {"300 K": [-0.03, 0.04, 0.18, null], "600 K": [-0.12, -0.01, 0.16, null], "900 K": [-0.16, -0.08, 0.12, 0.48]}, "conductivity_mass_in_electron_masses": {"300 K": [0.26, 0.3, 0.45, null], "600 K": [0.36, 0.38, 0.48, null], "900 K": [0.45, 0.46, 0.53, 0.95]}, "seebeck_mass_in_electron_masses": {"300 K": [0.28, 0.31, 0.51, null], "600 K": [0.38, 0.4, 0.52, null], "900 K": [0.47, 0.48, 0.54, 0.54]}, "highest_power_factor_over_relaxation_time_1e10_W_per_m_K2_s": {"300 K": 3.0, "600 K": 9.6, "900 K": 16}, "doping_at_that_power_factor_per_cm3": {"300 K": 1e+20, "600 K": 1e+20, "900 K": 2e+20}, "seebeck_coefficient_at_that_power_factor_microvolt_per_K": {"300 K": 68, "600 K": 114, "900 K": 139}, "with_a_coefficient_of_at_least_100_microvolt_per_K": {"highest_power_factor_over_relaxation_time_1e10_W_per_m_K2_s": {"300 K": 2.7}, "doping_at_that_power_factor_per_cm3": {"300 K": 4e+19}, "seebeck_coefficient_at_that_power_factor_microvolt_per_K": {"300 K": 100}}, "gap_of_these_bands_eV": 0.25}, "structure": {"cell": {"a": 4.851, "b": 18.226, "c": 8.313}, "sites": [["Ba", "4a", 0, 0.0302, 0], ["Ba", "4a", 0, 0.2066, 0.307], ["Zn", "4a", 0, 0.4148, 0.1421], ["Bi", "4a", 0, 0.1629, 0.7134], ["Sb", "4a", 0, 0.4379, 0.7938]], "relaxed_in": "r²SCAN+rVV10", "starting_structure": "a calculated one from the Open Quantum Materials Database"}, "ground_state": {"method": "r²SCAN+rVV10", "program": "dft", "energy_above_hull_meV_per_atom": 60, "magnetic_order": "none"}, "notes_on_the_results": {"notes": ["The bands are r²SCAN's, corrected by a fit to HSE06's own levels at 36 k-points. Near the edges the fit misses a point that is left out of it by about 3 meV, on average.", "The bands have a gap of 0.25 eV, against a gap of 0.14 eV in r²SCAN with spin–orbit coupling. HSE06 was made self-consistent on a thin k-mesh, which can widen a narrow gap by about 0.05 eV.", "Within 0.3 eV of their top, the valence bands have maxima at Γ (one valley).", "The sums count the calculated bands' states within 1.2 eV of the band edges, with BoltzTraP2's limit on the Fermi function's argument (fd._FD_XMAX) set to 60. For the second set, our script finds the mean squared velocity at each energy in bins of 0.005 meV, on up to eight randomly shifted k-meshes.", "BoltzTraP2 interpolated the bands from 253 k-points that symmetry leaves distinct, and misses further points near the edges by about 1 meV. The crystal's lattice planes lie up to 9.1 Å apart, so each k-point near a band edge was put on a line of 16 across the zone, at right angles to those planes. As a check, the sums were repeated with lines of half as many, and with a Fourier series that is smoother from one line to the next, and on a coarser mesh of the interpolated bands, each time with other random shifts. That changes the given tables of Seebeck coefficients and conductivities by 5% or less, with a coefficient's size taken as at least 86 μV/K and at most 500. Any that it changes by over 5%, or doesn't give, is null, as is an axis's coefficient wherever its conductivity is. So is any mass or power factor that rests on one, or itself changes by over 10%, or whose best doping isn't settled.", "The undoped crystal's own electrons and holes change the coefficient by 10 μV/K or more up to 10¹⁸ per cm³ at 600 K and up to 10¹⁹ at 900 K, and the second set's often at heavier doping and lower temperature too. Those values, of which some even have their sign reversed, hang on the gap, and on giving electrons and holes the same relaxation time.", "A Seebeck coefficient is also null where the Fermi level would lie over 0.5 eV beyond the gap, which wasn't calculated.", "The highest power factor is sought among the dopings of 10¹⁷ to 10²¹ per cm³ that give the coefficient the carriers' own sign, and leave the Fermi level within 0.5 eV of the gap. At 300 K its coefficient is under 100 μV/K in size, so the carriers' own conduction of heat would leave a poor thermoelectric."]}, "run_times": {"this_property": ["r²SCAN single point, 2 runs (10 atoms): 11 s (24 k-points) and 24 s (144 k-points) on 4 vCPUs (AMD EPYC).", "r²SCAN single point with band energies (10 atoms, 60 k-points, bands at 102 k-points): 23 s on 16 vCPUs (AMD EPYC).", "r²SCAN single point with band energies (10 atoms, 60 k-points, bands at 11 k-points): 22 s on 4 vCPUs (AMD EPYC).", "r²SCAN+SOC single point with band energies, 5 runs (10 atoms, 48 k-points): from 29 s (bands at 6 k-points) to 58 s (bands at 34 k-points) on 16 vCPUs, summing to 3.3 min.", "Gaussian-process model of a hybrid's correction to the bands, 3 runs: 1 s each on 4 vCPUs (AMD EPYC), summing to 3 s.", "HSE06+SOC single point with band energies, 2 runs (10 atoms, 12 k-points, light settings): 4.3 min (bands at 18 k-points) and 6.5 min (bands at 12 k-points) on 16 vCPUs.", "r²SCAN+SOC single point with band energies, 2 runs (10 atoms, 48 k-points, bands at 93 k-points): 88 to 89 s each on 16 vCPUs (Intel Xeon).", "BoltzTraP2, band interpolation and Boltzmann transport, 4 runs (10 atoms, 16 bands): from 18 s to 43 s (both of those: 253 irreducible k-points) on 4 vCPUs (Intel Xeon), summing to 2.0 min.", "BoltzTraP2, band interpolation and search for valleys (10 atoms, 16 bands, 73 irreducible k-points): 7 s on 4 vCPUs (Intel Xeon).", "Together these used 4.9 vCPU-hours."]}}